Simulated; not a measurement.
{"step": "Al(N(CH3)2)(MeCp)* → Al(MeCp)* + N(CH3)2*", "abbreviations": {"MeCp": "methylcyclopentadienyl, C6H7"}, "face": "Al₃Sc(111)", "about": "Part of a network of reactions for the thermal atomic layer deposition of Al3Sc on itself. The slab was cut from the crystal at rev-vdW-DF2's lattice (a = 4.094 Å), and is 7.3 Å thick, with its lowest 50% of atoms held and Al and Sc outermost. In rev-vdW-DF2 it had the lowest surface energy of 9 endings of 5 low-index faces that aren't polar, each in its smallest cell, at chemical potentials midway between those of the film's equilibria with its two neighbouring solids. In rev-vdW-DF2's tests of this slab with Cl, CO and an adatom, a finer k-mesh than the energies' moved an energy of adsorption by up to 0.03 eV (2.3%), a wider cell (where the site was the same) by 0.04 eV (2.8%), and more held layers by 0.11 eV (7.6%), where the percentages are of those energies' mean size.", "method": "Plane-wave PAW DFT in our DFT code. rev-vdW-DF2 made the structures and vibrations, from starts that learned potentials proposed, and r²SCAN+rVV10, optB88-vdW and RPBE are single points on those structures. optB88-vdW is close kin to rev-vdW-DF2, so their agreement shows little, and RPBE has no dispersion, so it binds large fragments too weakly. A star marks what is adsorbed. Each fragment is alone in its cell on a clean face, where a film that grows is crowded and rough. Energies are electronic, with no zero-point energy unless they say so. The slab is Al84Sc28, with its lowest 56 atoms held, in a cell of 2.03 nm² by 25 Å, with a dipole correction. Its k-mesh is 2×2 shifted for structures and 2×2 shifted for energies, which are extrapolated from a Gaussian smearing of 0.2 eV. Each energy had a search for lower electronic states. rev-vdW-DF2's also tested for a magnet, and the other methods have spin only where it found one. Wavenumbers are with the slab held still, so by the reduced mass the stretch of a bond to one of its atoms is too low, by up to about half where that atom is much the lighter. Reactants and products are each at their lowest found, and apart, from runs that aren't among those timed here. Atoms count as bonded within 1.22 times the sum of their covalent radii plus 0.1 Å, and hollows of different stacking aren't told apart.", "search": "The learned potential PET-MAD began 18 scans and 40 guesses with the bonds half made, and refined the lowest, which it also tried at 24 other places. Another learned potential climbed from 32 copies of the lowest tops. DFT tried 4 of the lowest paths, and a lower one may exist. Moves between sites and conformers are taken to be faster than the step. One calculator jumped between all these structures, which is the likely cause of any warning on its trajectory's energy.", "known_errors": ["Against 15 barriers of small molecules on Ru, Rh, Ir and NiAl, derived from measurements (three are those of functionals that match molecular beams, one of them RPBE), the mean absolute error was 0.41 eV (46% of the mean size) in rev-vdW-DF2, 0.50 (55%) in r²SCAN+rVV10, 0.35 (39%) in optB88-vdW and 0.16 (18%) in RPBE. On average rev-vdW-DF2 put the 7 from the gas 0.56 eV (77%) too low, the 5 splittings on the surface 0.29 eV (31%) too low and the 3 recombinations 0.28 eV (22%) too high. In rev-vdW-DF2, 29 differences between them of over 0.2 eV (0.87 on average) were 58% off, and 86% had the right sign. So rev-vdW-DF2 missed our pass mark (0.2 eV and 25%, with differences under 50% off and 85% right in sign). RPBE met it. Trends between faces are barely tested. No measured case had a halogen, a precursor or a large ligand, or was on Mo or a silicide.", "In all 26 whole reactions that were checked against tabulated enthalpies (of metal halides, carbonyls and RuO₄), all four methods put the way from the gaseous precursor to the film too far uphill, by a mean 1.6 to 1.9 eV a molecule (47% to 57% of the mean size). Their spread doesn't show this error, and how it's shared among the steps is unknown.", "A random 162 steps were searched again on PET-MAD alone, about three times as hard and from another seed. In rev-vdW-DF2 its top was over 0.1 eV lower (about 14% of a typical barrier) in 24, and that much higher in 11. Only 10 of the lower ones were converged saddles that lead to the products, and those were at most 0.5 eV lower.", "As a test of the program alone, VASP made r²SCAN+rVV10 single points on the same structures for 1099 steps of smaller fragments without spin. Its barriers differed from our DFT code's by a mean 0.004 eV (0.6% of their mean size), and by at most 0.03."], "outcome": "The top is a saddle that was converged on DFT's forces, with a negative curvature along its mode. DFT relaxations from its two sides gave the structures before and after it. Those could stop at 0.05 eV/Å, so either may be a shelf and no true minimum.", "top_above_the_reactants_eV": {"rev-vdW-DF2": 0.68, "r²SCAN+rVV10": 0.75, "optB88-vdW": 0.71, "RPBE": 0.53, "range": "0.22 eV, 33% of their mean size (0.07 eV without RPBE)"}, "reaction_energy_eV": {"rev-vdW-DF2": 0.24, "r²SCAN+rVV10": 0.17, "optB88-vdW": 0.28, "RPBE": -0.11, "range": "0.39 eV, 195% of their mean size (0.11 eV without RPBE)", "signs": "differ, but only by RPBE's"}, "rates": {"about": "By transition-state theory, at kT/h over the highest in free energy of the top and the two sides, with no tunnelling, diffusion or count of equivalent paths. Where two fragments meet, a constant is per site, and is to be multiplied by both coverages. The adsorbate's atoms vibrate harmonically on a rigid slab, with imaginary modes and those under 50 cm⁻¹ raised to that, which understates the entropy of what is loosely bound.", "°C": [200, 300, 400], "forward": {"rev-vdW-DF2_zero_point_change_to_the_top_eV": -0.04, "rev-vdW-DF2_prefactor_over_the_top_at_300_°C_per_s": "1.7e+13", "log10_rate_constant_per_s": {"rev-vdW-DF2": [6.3, 7.6, 8.4], "r²SCAN+rVV10": [5.6, 7.0, 8.0], "optB88-vdW": [6.0, 7.3, 8.2], "RPBE": [8.0, 8.9, 9.6], "range": [2.4, 1.9, 1.6], "range_without_RPBE": [0.7, 0.6, 0.4]}}, "backward": {"rev-vdW-DF2_zero_point_change_to_the_top_eV": -0.03, "rev-vdW-DF2_prefactor_over_the_top_at_300_°C_per_s": "3.3e+12", "log10_rate_constant_per_s": {"rev-vdW-DF2": [8.0, 8.8, 9.4], "r²SCAN+rVV10": [6.6, 7.6, 8.4], "optB88-vdW": [8.2, 8.9, 9.5], "RPBE": [5.9, 7.1, 7.9], "range": [2.3, 1.8, 1.6], "range_without_RPBE": [1.6, 1.3, 1.1]}}}, "in_rev-vdW-DF2": {"apart": {"Al(N(CH3)2)(MeCp)*": "Al to 3 Al and 1 Sc; N to 1 Al", "Al(MeCp)*": "Al to 3 Al", "N(CH3)2*": "N to 1 Al and 1 Sc"}, "along_the_path": {"before": {"eV_against_the_top_on_the_structures_mesh": -0.62, "parting_Al1–N19_Å": 1.94, "bonded": "Al to 2 Al and 1 Sc; N to 1 Sc"}, "top": {"eV_against_the_top_on_the_structures_mesh": 0.0, "parting_Al1–N19_Å": 3.1, "bonded": "Al to 2 Al and 1 Sc; N to 1 Sc"}, "after": {"eV_against_the_top_on_the_structures_mesh": -0.43, "parting_Al1–N19_Å": 4.87, "bonded": "Al to 3 Al; N to 1 Al and 1 Sc"}}, "at_the_top": {"bonds_to_the_slab_Å": {"Al1–Al(s)": [2.65, 2.73], "Al1–Sc(s)": [3.16], "N19–Sc(s)": [2.09]}, "own_bonds_Å": {"Al1–C6": 2.35, "C2–C6": 1.49, "Al1–C7": 2.29, "C6–C7": 1.42, "Al1–C9": 2.23, "C7–C9": 1.43, "Al1–C11": 2.23, "C9–C11": 1.42, "Al1–C13": 2.29, "C6–C13": 1.43, "C11–C13": 1.42, "C15–N19": 1.46, "N19–C20": 1.46}, "bader_charge_e": -0.58, "bader_charges_e": {"Al1": 0.84, "C2": -0.0, "C6": -0.14, "C7": -0.22, "C9": -0.25, "C11": -0.23, "C13": -0.22, "C15": 0.31, "N19": -1.15, "C20": 0.32}, "work_function_eV": {"clean": 4.43, "with_it": 3.94}, "d_band_centre_of_the_bonded_atoms_when_clean_eV": 1.96, "largest_move_of_a_slab_atom_Å": 0.4, "wavenumbers_cm-1": "79i 41 47 58 60 89 94 109 128 137 175 176 204 225 237 256 300 309 329 413 484 582 595 628 774 789 831 849 867 908 926 968 995 1020 1022 1038 1049 1057 1094 1113 1193 1221 1226 1334 1338 1364 1376 1385 1397 1405 1418 1425 1432 1442 1448 1477 2837 2840 2869 2873 2878 2925 2955 2956 2972 3125 3127 3143 3165", "structure_Å": "Al1 0.00 0.00 2.09; C2 2.99 -1.36 3.07; H3 2.90 -2.28 2.45; H4 3.64 -1.62 3.92; H5 3.52 -0.58 2.49; C6 1.65 -0.88 3.52; C7 0.46 -1.65 3.61; H8 0.37 -2.70 3.34; C9 -0.60 -0.81 4.07; H10 -1.63 -1.11 4.24; C11 -0.06 0.49 4.27; H12 -0.60 1.36 4.62; C13 1.32 0.45 3.91; H14 2.01 1.30 3.91; C15 -0.93 3.72 2.94; H16 -0.66 3.39 3.97; H17 0.00 4.05 2.45; H18 -1.58 4.61 3.06; N19 -1.58 2.67 2.18; C20 -2.76 2.22 2.91; H21 -3.19 1.31 2.46; H22 -3.55 3.00 2.93; H23 -2.52 1.99 3.97; Sc(s) -0.99 2.34 0.21; Al(s) -1.59 -0.55 -0.06; Al(s) 1.35 0.51 -0.13"}}, "notes": ["Whatever has over nine atoms other than H is in a wider cell than the rest. Each energy is taken against its own cell's clean slab."], "run_times": ["a search for a fragment's poses with the learned potential PET-MAD (135 atoms): 2,108 s on 16 vCPUs (Intel Xeon).", "a search for a step's saddles with the learned potential PET-MAD (135 atoms): 1,318 s on 16 vCPUs (Intel Xeon).", "rev-vdW-DF2 search for a saddle and its ends in our DFT code, with the learned potential PET-MAD choosing the steps, 2 runs (135 atoms): 1,039 to 1,159 s each on 16 vCPUs (AMD EPYC, Intel Xeon).", "rev-vdW-DF2 relaxation of a slab in our DFT code (112 atoms): 53 s on 16 vCPUs (AMD EPYC).", "rev-vdW-DF2 single point on a slab in our DFT code, with a search for lower electronic states, 3 runs (112 to 135 atoms): 30 to 324 s each on 16 vCPUs (AMD EPYC).", "r²SCAN+rVV10 single point on a slab in our DFT code, with a search for lower electronic states, 2 runs (112 to 135 atoms): 126 to 138 s each on 16 vCPUs (AMD EPYC).", "optB88-vdW single point on a slab in our DFT code, with a search for lower electronic states, 2 runs (112 to 135 atoms): 43 to 68 s each on 16 vCPUs (AMD EPYC).", "RPBE single point on a slab in our DFT code, with a search for lower electronic states, 2 runs (112 to 135 atoms): 31 to 40 s each on 16 vCPUs (AMD EPYC).", "searches for saddles and their ends with a learned potential, and not DFT (135 atoms): 39 s on one shared H100.", "rev-vdW-DF2 force constants of an adsorbate by finite differences in our DFT code, 4 runs (135 atoms): 1,127 to 3,646 s each on 16 vCPUs (Intel Xeon)."]}